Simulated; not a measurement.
{"formula": "ScTaP2", "space_group": "R3m", "property": "Bader charges", "method": {"name": "r²SCAN, with Bader's analysis of the density", "program": "our DFT code", "known_error": "In our tests on over 100 crystals, our DFT code's and VASP's mean charges of an element differed by 0.01 e in the median, and by about 0.3 e at most, in perchlorates, where our DFT code's match a calculation with all the electrons."}, "notes": ["Sites are numbered by element in the order of the structure's list, and are given only where an element's atoms differ by 0.05 e or more.", "A Bader charge is not an oxidation state: in a salt it's usually smaller, and in an alloy it also counts how the atoms share the space.", "Our own script averages the atoms' charges, and gives any maximum of the density on a bond between two like atoms of a non-metal or metalloid to those atoms.", "Electrons between the atoms, as in an electride, count as an atom's unless the density has a maximum there.", "The values leave out spin–orbit coupling."], "values": {"mean_charges_e": {"Sc": 1.64, "Ta": 1.45, "P": -1.55}, "charges_of_unlike_sites_e": {"P1": -1.46, "P2": -1.63}, "mean_basin_volumes_Å3": {"Sc": 10.3, "Ta": 14.3, "P": 22.0}}, "structure": {"cell": {"a": 3.553, "c": 18.799}, "sites": [["Sc", "3a", 0, 0, 0], ["Ta", "3a", 0, 0, 0.1744], ["P", "3a", 0, 0, 0.4257], ["P", "3a", 0, 0, 0.5846]], "relaxed_in": "r²SCAN", "starting_structure": "a calculated one from the Alexandria database"}, "ground_state": {"method": "r²SCAN", "program": "our DFT code", "energy_above_hull_meV_per_atom": 84, "magnetic_order": "none"}, "run_times": {"this_property": ["Our DFT code, r²SCAN single point with Bader charges (4 atoms, 4,000 k-points): 28 s on 4 vCPUs (AMD EPYC)."]}}